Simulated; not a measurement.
{"formula": "Sr3AlAs3", "space_group": "Cmce", "property": "point defect", "of": {"defect": "O on As's site", "site": ["As", "8f", 0, 0.2096, 0.3976]}, "method": {"name": "HSE06 supercell at one k-point, with the atoms held where r²SCAN+rVV10 left them after a search in PBEsol, and corrected for its size", "program": "VASP 6.6.1, with our DFT code for the band gap and the permittivities, and pydefect 0.10.1 for the correction"}, "notes": ["Charges from +1 to −1 were calculated, in a supercell of 56 atoms whose images lie 10.1 Å apart. There, at one mean-value k-point, away from Γ, VASP relaxed twelve defect structures with PBEsol, and then, with r²SCAN+rVV10, the best at each charge that the defect held. A relaxation stops, often at its first step in the second functional, once it is predicted to gain under 4 meV more in the first or 8 meV in the second, and that gain is counted. One that runs out of steps may have up to 50 meV left. The size correction (after Kumagai and Oba) uses a static permittivity of 14.7 to 16.5 by axis. Of two sites it is on the one that is lowest at a charge of +1, by 0.45 eV in PBEsol. Its other charges were started only there, and on another site its levels may differ.", "Only the nearest neighbours are listed, so longer bonds may be left out.", "The remaining notes are on the crystal's structure and ground state.", "The gap in r²SCAN+rVV10 is typically 20 to 30% too narrow, by our tests."], "caution": "The crystal's structure or ground state is in some doubt; see the notes after the results.", "values": {"host_band_gap_eV": 1.58, "stable_charges": [1, -1], "transition_levels": [{"charges": "+1/-1", "above_valence_band_eV": 1.4, "below_conduction_band_eV": 0.19}]}, "structure": {"cell": {"a": 19.129, "b": 6.564, "c": 12.688}, "sites": [["Sr", "8f", 0, 0.174, 0.1512], ["Sr", "16g", 0.1769, 0.1877, 0.8687], ["Al", "8d", 0.4153, 0, 0], ["As", "8f", 0, 0.2096, 0.3976], ["As", "16g", 0.1586, 0.2042, 0.6201]], "relaxed_in": "r²SCAN+rVV10", "starting_structure": "a measured one from the Crystallography Open Database"}, "ground_state": {"method": "r²SCAN+rVV10", "program": "our DFT code", "energy_above_hull_meV_per_atom": 0, "magnetic_order": "none"}, "notes_on_the_results": {"notes": ["VASP then ran HSE06 on three of the defect's structures and on the perfect cell, with the atoms held. Those are the states that were stable in r²SCAN or might become so, and the hybrid hasn't tested any other charge. The valence-band top is the perfect cell's highest level, moved by r²SCAN's step from its k-point to the true top, and the gap of 1.6 eV is HSE06's by our DFT code.", "As the Fermi level rises through the gap, the defect's charge goes from +1 to −1. (+1/−1) lies 1.40 eV above the valence-band top and 0.19 eV below the conduction-band bottom. It takes more than one electron at once (negative U), and there the charge 0 lies 0.16 eV higher by a hydrogen-like estimate.", "Counting from the valence-band top, the study from r²SCAN+rVV10's energies, in the same gap, has (+1/−1) at 1.33 eV.", "At a charge of +1, it has 2 Al at 1.84 Å and 2 Sr at 2.77 to 3.08 Å, where As had 2 Al at 2.49 Å and 5 Sr at 3.11 to 3.47 Å (of which 3 Sr are now 3.88 to 3.93 Å away), and lies 0.8 Å off the site. At a charge of −1, it has 1 Al at 1.78 Å and 3 Sr at 2.39 to 2.47 Å, where As had 2 Al at 2.49 Å and 5 Sr at 3.11 to 3.47 Å (of which 2 Sr are now 4.16 to 4.70 Å away and 1 Al is now 3.73 Å away), and lies 1.4 Å off the site, and one Al atom has moved 1.1 Å towards the defect's site.", "The remaining notes are on the crystal's structure and ground state.", "Learned potentials relaxed some other structures of this formula and put them higher, and DFT didn't calculate them, so one may still be lower."], "on_the_method": {"known_error": "Twenty donors' levels were 0.13 eV from measured ones on average, but the eight deeper than 0.1 eV were 0.3 off and the worst 1.2."}}, "run_times": {"this_property": ["Our DFT code, r²SCAN single point (28 atoms, 12 k-points): 18 s on 4 vCPUs (AMD EPYC).", "Our DFT code, r²SCAN single point (28 atoms, 48 k-points): 16 s on 16 vCPUs (AMD EPYC).", "Our DFT code, r²SCAN single point with band energies (28 atoms, 12 k-points, bands at 31 k-points): 17 s on 16 vCPUs (AMD EPYC).", "Our DFT code, r²SCAN single point with band energies (28 atoms, 12 k-points, bands at 4 k-points): 22 s on 4 vCPUs (AMD EPYC).", "Our DFT code, HSE06 single point (28 atoms, 12 k-points): 2.5 min on 32 vCPUs (AMD EPYC).", "Our DFT code, r²SCAN single point with band energies (28 atoms, 45 k-points, bands at 4 k-points): 46 s on 4 vCPUs (Intel Xeon 6975P-C).", "Our DFT code, r²SCAN DFPT Γ-point phonons, permittivity and Born charges with their ground state (28 atoms, 45 k-points, further k-points of its own for the field's response): 18 min on 16 vCPUs (AMD EPYC).", "pydefect, finite-size charge corrections, 17 runs: 2 to 5 s each on 4 vCPUs, summing to 43 s.", "Its runs, timed or not, include those on the perfect crystal, and the semilocal search for the defect's structures."]}}